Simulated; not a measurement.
{"formula": "FeSiO3", "space_group": "Pbca", "property": "the elastic constants, and the bulk, shear and Young's moduli", "method": {"name": "small strains, starting from the crystal as relaxed in MS2", "program": "VASP 6.6.1", "run_in": "MS2", "as_run": ["VASP strained the relaxed crystal, in MS2."], "in_general": "The cell is strained slightly along each independent direction, its atoms are relaxed, and the elastic constants are read from the stresses, in the ground state's own method and magnetic order. The moduli are Hill's means for a dense polycrystal at 0 K. They say how a perfect crystal gives at first, and nothing of when it yields or breaks. Our DFT code, VASP or ABINIT gives the forces and stresses, and our own scripts fit the constants to them. Outside our DFT code they also relax the atoms, and they correct VASP's stress for its cutoff."}, "notes": ["VASP strained the relaxed crystal, in MS2."], "structure": {"cell": {"a": 5.241, "b": 18.441, "c": 9.103}, "sites": [["Fe", "8c", 0.1072, 0.1232, 0.1522], ["Fe", "8c", 0.1297, 0.124, 0.5012], ["Si", "8c", 0.0549, 0.7286, 0.6638], ["Si", "8c", 0.2172, 0.0304, 0.8342], ["O", "8c", 0.0508, 0.6833, 0.171], ["O", "8c", 0.0831, 0.692, 0.5035], ["O", "8c", 0.0763, 0.5561, 0.7066], ["O", "8c", 0.1971, 0.1976, 0.7535], ["O", "8c", 0.1987, 0.5702, 0.9847], ["O", "8c", 0.221, 0.5576, 0.3373]], "relaxed_in": "MS2", "starting_structure": "a measured one from the Crystallography Open Database"}, "values": {"bulk_modulus_in_GPa": null, "shear_modulus_in_GPa": null, "Young's_modulus_in_GPa": null}, "notes_on_the_results": {"notes": ["Stiffness: no result. A strained cell's calculation didn't finish."]}, "run_times": {"this_calculation": ["The learned potential PET-OMat, finite-difference Hessian to precondition DFT's relaxation, 2 runs (80 atoms): 20 to 38 s each on 4 vCPUs (AMD EPYC).", "VASP, MS2 relaxation (80 atoms, 8 k-points, 6 steps): 66 min on 16 vCPUs (Intel Xeon).", "VASP, MS2 single point (80 atoms, 24 k-points): 91 min on 16 vCPUs (AMD EPYC).", "VASP, MS2 relaxation in a fixed cell for the elastic constants, unfinished (80 atoms, 24 k-points, spin-polarised): 10 h on 32 vCPUs (AMD EPYC).", "Together these used 362 vCPU-hours."]}}